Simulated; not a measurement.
{"formula": "AgSeS", "space_group": "R3m", "property": "optical response and colour of a metal", "method": {"name": "r²SCAN", "program": "dft", "known_error": "In our tests on 21 metals, its reflectance near 633 nm missed the measured one by 4 percentage points in the median, but by 19 to 28 in copper, TiN and AuAl₂, and in an earlier test by 38 in VN."}, "notes": ["The spectrum is that of independent particles, without local fields or spin–orbit coupling. The free electrons' damping isn't calculated, but taken as 0.1 eV. The transitions between bands are smeared by 0.1 eV, and their lifetimes, which would smooth peaks and dips, are left out.", "A reflectance is a flat surface's at normal incidence, and the colour is that of its mirror reflection in daylight. They and ε are means over polarisations. The film is free-standing and has that mean ε, and the sunlight is AM1.5G. The sphere is far smaller than the wavelength, and a value for a range is a mean over photon energy. The dip is the lowest clear local minimum from 390 to 750 nm, and its place is only rough.", "r²SCAN puts the filled d bands of Ag too high, so any transitions from them begin too low, in a true metal by some tenths of an eV.", "The lowest plasmon is taken as the first energy at which ε₁ rises through zero with an ε₂ under 2, or under 5 if that zero is sharp. The strongest peak of energy loss can lie far higher."], "caution": "The crystal's structure or ground state is in some doubt; see the notes after the results.", "structure": {"cell": {"a": 4.066, "c": 14.407}, "sites": [["Ag", "3a", 0, 0, 0], ["Se", "3a", 0, 0, 0.4329], ["S", "3a", 0, 0, 0.5831]], "relaxed_in": "r²SCAN", "starting_structure": "a calculated one from the Alexandria database"}, "values": {"unscreened_plasma_energy_of_free_electrons_eV": 4.75, "least_unscreened_plasma_energy_over_polarisations_eV": 4.56, "polarisation_of_plasmon_and_onset": "along c", "lowest_plasmon_eV": 4.5, "interband_onset_eV": null, "width_of_clear_window_above_plasmon_eV": 0.0, "reflectance_percent": {"450 nm": 13, "550 nm": 28, "633 nm": 41, "650 nm": 43}, "permittivity_at_633_nm": {"ε1": -0.89, "ε2": 3.6}, "dip_in_reflectance": {"wavelength_nm": 450, "reflectance_percent": 13}, "interband_ε2": {"0.5 eV": 12, "0.75 eV": 5.7, "1 eV": 2.1, "1.25 eV": 3.9, "1.5 eV": 5.3, "2 eV": 3.2, "3 eV": 2.9, "5 eV": 4.1}, "plasmonic_quality_−ε1/ε2_at_633_nm": 0.25, "colour_CIELAB": {"L*": 61, "a*": 9, "b*": 28, "C*": 30}, "sunlight_absorbed_by_an_opaque_piece_percent": 50, "daylight_through_a_10_nm_film_percent": 73, "width_of_hyperbolic_range_eV": 0.0, "absorption_of_a_small_sphere_in_water_um2_per_um3": {"400 to 700 nm": 26, "700 to 1350 nm": 21}, "mean_interband_ε2_from_800_to_2500_nm": 5.3}, "ground_state": {"method": "r²SCAN", "program": "dft", "energy_above_hull_meV_per_atom": 44, "magnetic_order": "none"}, "notes_on_the_results": {"notes": ["The free electrons' plasma energy is 4.75 eV (4.6 across c and 5.1 along c). The plasmon is given for light polarised along c, where the crystal conducts best. That polarisation's ε₁ first rises through zero at 1.71 eV, but with an ε₂ of 7.2 that is too damped to count as a plasmon. The lowest zero that is sharp, or has little loss, is the plasmon at 4.50 eV. By axis, the lowest plasmons are: 2.41 eV across c and 4.50 eV (a zero at 1.71 eV is too damped) along c.", "Up to 8 eV, the mean ε₂ of the transitions between bands has local peaks of 12 at 0.5 eV, 5.4 at 1.5 eV, 6.8 at 3.6 eV and 6.5 at 6.4 eV. For light polarised along c, the ε₂ of the transitions between bands is already over 1 at 0.3 eV, the lowest energy that is looked at, so no onset is given. It is over 1 at the plasmon, so no clear window, in which it would stay under 1, opens there.", "At 633 nm, by axis, ε is −2.2 + 2.6i across c and 1.8 + 5.7i along c. Depending on the polarisation, it reflects 48% across c and 28% along c, a contrast of 20 points.", "Between 0.5 and 5 eV, a small sphere of it in water absorbs with its most prominent peak at 1.92 eV, where its cross-section for each volume is 50 μm² per μm³ and ε is −2.4 + 2.7i for the polarisation that absorbs most. The sphere's plasmon needs ε₁ near −3.5 and a small ε₂.", "From 5.63 eV to 7.67 eV, ε₁ is negative for one polarisation and positive for another, and that is the widest of several such stretches. But to count as hyperbolic it has to be larger in size than ε₂ in both, and no such range is 0.05 eV wide. Within that stretch it comes nearest at 7.01 eV, where ε is 2.3 + 6.3i across c and −1.6 + 4.6i along c.", "The remaining notes are on the crystal's structure and ground state.", "Another structure of this formula, one from Alexandria in space group P2/m, lies 29 meV per atom below the crystal."]}, "run_times": {"this_property": ["r²SCAN single point with independent-particle optics (3 atoms, 972 k-points, 42 bands, k·p interpolation between the k-points): 46 s on 4 vCPUs (Intel Xeon)."]}}